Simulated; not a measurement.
{"material": "P6₃/mmc Zr(0001) on Fm-3m Co(111)", "family": "joints between two conductors", "design": {"substrate": "Co Fm-3m", "film": "Zr", "fit": 1}, "method": "One abrupt interface between two stoichiometric slabs in vacuum, at 0 K, with the film strained to the substrate. Indices are on the axes of each space group's standard setting. Each crystal was relaxed beforehand in r²SCAN+rVV10 in VASP. The learned potential PET-MAD ranked its faces and endings, and with D3 chose the arrangement, and but for magnetic metals and some other magnets set the film's thinning and inner displacements and each slab's far face, which DFT holds as they are. r²SCAN+rVV10 in our DFT code (PAW, 480 eV, dipole correction) relaxed up to 6 Å on each side of the interface, and the same atoms of each slab alone, for up to three pairs of endings. The values are those of the pair with the highest work of separation less the cost of its two cuts, which is the potential's less what the bare slabs gain in DFT.", "check_against_measurements": {"summary": "The works were compared with published values for 30 pairs. The 6 pairs of solid elements, whose values rest on estimated surface energies, were 0.27 J/m² off (root mean square), but the 24 of a metal on a carbide, nitride or boride, mostly measured as liquid drops and then raised by 28% (the median by which the solid metals' calculated surface energies exceed their liquids' measured surface tensions), were 1.3 J/m² too high on average, and their differences hardly beat predicting none (1.15 against 1.26 J/m²). The work functions of 41 faces, nearly all of elements, were 0.31 eV off, and 0.11 eV too low on average. Works between other compounds, and the distance, are unchecked. About a fifth of the library was added after this comparison: most of its magnets, ordered alloys and semimetals, every crystal of over 24 atoms, and those with Pr, Nd or a noble gas.", "properties": {"work of separation": {"bar": "missed, with an error in a change of 1.18 J/m², against a bar of 0.45 and 1.44 for predicting no change", "least_change_taken_as_resolved": "1.45 J/m²"}, "contact potential": {"bar": "missed, with an error in a change of 0.41 eV, against a bar of 0.30 and 0.82 for predicting no change", "least_change_taken_as_resolved": "0.45 eV"}}}, "warnings": ["Nothing tests how far the two crystals would react in time, or whether this interface could be grown. Other faces, endings or oxygen contents can give very different values."], "substrate": {"formula": "Co", "space_group": "Fm-3m", "lattice_lengths_A": [3.502, 3.502, 3.502], "face": "(111)", "cells_in_the_ending": 1, "outer_planes_before_relaxing": "Co, Co at 2.0 Å", "bare_work_function_eV": 5.19}, "film": {"formula": "Zr", "space_group": "P6_3/mmc", "lattice_lengths_A": [3.236, 3.236, 5.14], "face": "(0001)", "cells_in_the_ending": 1, "outer_planes_before_relaxing": "Zr, Zr at 2.6 Å", "note": "The lattice lengths are the unstrained crystal's, and the bare levels the strained film's.", "bare_work_function_eV": 4.37}, "fit": "4 cells of Zr(0001) on 7 of Co(111), with [1-210] along [2-31], in 37.2 Å² and 62 atoms; the film is strained by +1.2% and +1.2% in the plane and −0.7% along its normal", "values": {"work_of_separation_J_per_m2": 4.54, "shortest_distance_across_A": 2.48, "contact_potential_eV": -0.83}, "standard_errors": {}, "definitions": {"work_of_separation_J_per_m2": "The energy to part the interface into two relaxed slabs, with the film still strained.", "shortest_distance_across_A": "The shortest distance between an atom of the substrate and one of the film.", "contact_potential_eV": "The film's work function less the substrate's, on the bare faces that join."}, "search": ["the learned potential PET-MAD, with D3's dispersion, relaxed 32 placings, and has a work of separation of 5.35 J/m² for this one", "Zr ends, before relaxing and in one cell of its face, in Zr, Zr at 2.6 Å", "the potential has no spin, and was given Ni in place of Co", "in the search, ferromagnetic Co kept its bulk's structure throughout"], "other_endings": [], "bonding": "shortest distance across 2.48 Å (Zr–Co, the film's atom first); contacts within 1.17 times their covalent radii and 0.7 Å of both atoms' shortest: Zr–Co 32.3 per nm² at 2.48–2.95 Å", "structure": {"cell_A": [[-1.238, 6.434, 0.0], [-4.953, -4.289, 0.0], [0.0, 0.0, 35.84]], "symbols": "Co Co Co Co Co Co Co Co Co Co Co Co Co Co Co Co Co Co Co Co Co Co Co Co Co Co Co Co Co Co Co Co Co Co Co Co Co Co Co Co Co Co Zr Zr Zr Zr Zr Zr Zr Zr Zr Zr Zr Zr Zr Zr Zr Zr Zr Zr Zr Zr", "substrate_atoms": 42, "positions_from_the_learned_potential_A": [[-2.48, -1.43, 6.73], [-3.71, -0.71, 8.75], [-3.71, -2.14, 10.78], [-2.48, -1.43, 12.8], [-3.71, -0.71, 14.82], [-3.71, -2.14, 16.84], [-3.71, 0.71, 6.73], [-4.95, 1.43, 8.75], [-4.95, -0.0, 10.78], [-3.71, 0.71, 12.8], [-4.95, 1.43, 14.82], [-4.95, -0.0, 16.84], [-1.24, 0.71, 6.73], [-2.48, 1.43, 8.75], [-2.48, -0.0, 10.78], [-1.24, 0.71, 12.8], [-2.48, 1.43, 14.82], [-2.48, -0.0, 16.84], [-2.48, 2.86, 6.73], [-3.71, 3.57, 8.75], [-3.71, 2.14, 10.78], [-2.48, 2.86, 12.8], [-3.71, 3.57, 14.82], [-3.71, 2.14, 16.84], [-4.95, 2.86, 6.73], [-4.95, -2.86, 8.75], [0.0, 0.0, 10.78], [-4.95, 2.86, 12.8], [-4.95, -2.86, 14.82], [0.0, 0.0, 16.84], [-4.95, -1.43, 6.73], [-1.24, 3.57, 8.75], [-1.24, 2.14, 10.78], [-4.95, -1.43, 12.8], [-1.24, 3.57, 14.82], [-1.24, 2.14, 16.84], [-1.24, 5.0, 6.73], [-1.24, -0.71, 8.75], [-2.48, 4.29, 10.78], [-1.24, 5.0, 12.8], [-1.24, -0.71, 14.82], [-2.48, 4.29, 16.84], [-4.25, -2.51, 29.11], [-1.15, 1.44, 26.7], [-4.25, -2.49, 24.1], [-1.18, 1.42, 21.57], [-4.36, -2.51, 19.04], [-2.39, 2.86, 29.11], [-4.25, 2.51, 26.7], [-2.4, 2.87, 24.1], [-4.26, 2.53, 21.57], [-2.42, 2.87, 18.99], [-4.87, 0.71, 29.11], [-1.77, 4.65, 26.7], [-4.87, 0.73, 24.1], [-1.75, 4.64, 21.57], [-4.85, 0.81, 19.03], [-1.77, -0.36, 29.11], [-3.63, -0.71, 26.7], [-1.78, -0.35, 24.1], [-3.63, -0.71, 21.57], [-1.73, -0.41, 19.02]], "relaxed_positions_A": [[-2.48, -1.43, 6.73], [-3.71, -0.71, 8.75], [-3.71, -2.14, 10.78], [-2.47, -1.43, 12.78], [-3.72, -0.71, 14.74], [-3.65, -2.11, 16.72], [-3.71, 0.71, 6.73], [-4.95, 1.43, 8.75], [-4.95, 0.0, 10.78], [-3.72, 0.72, 12.78], [-4.96, 1.43, 14.83], [-4.97, -0.07, 16.74], [-1.24, 0.71, 6.73], [-2.48, 1.43, 8.75], [-2.48, 0.0, 10.78], [-1.24, 0.71, 12.8], [-2.48, 1.45, 14.81], [-2.54, 0.05, 16.76], [-2.48, 2.86, 6.73], [-3.71, 3.57, 8.75], [-3.71, 2.14, 10.78], [-2.48, 2.86, 12.78], [-3.7, 3.56, 14.8], [-3.75, 2.16, 16.86], [-4.95, 2.86, 6.73], [-4.95, -2.86, 8.75], [0.0, 0.0, 10.78], [-4.95, 2.86, 12.79], [-4.96, -2.86, 14.82], [0.01, 0.0, 16.85], [-4.95, -1.43, 6.73], [-1.24, 3.57, 8.75], [-1.24, 2.14, 10.78], [-4.96, -1.43, 12.78], [-1.26, 3.56, 14.81], [-1.21, 2.1, 16.86], [-1.24, 5.0, 6.73], [-1.24, -0.71, 8.75], [-2.48, 4.29, 10.78], [-1.24, 5.0, 12.8], [-1.24, -0.71, 14.83], [-2.46, 4.33, 16.87], [-4.26, -2.52, 29.18], [-1.16, 1.43, 26.77], [-4.26, -2.5, 24.17], [-1.15, 1.43, 21.63], [-4.27, -2.51, 19.09], [-2.4, 2.85, 29.18], [-4.25, 2.5, 26.77], [-2.4, 2.86, 24.17], [-4.26, 2.52, 21.63], [-2.4, 2.87, 19.14], [-4.88, 0.7, 29.18], [-1.78, 4.64, 26.77], [-4.88, 0.72, 24.17], [-1.78, 4.66, 21.63], [-4.89, 0.75, 19.1], [-1.78, -0.37, 29.18], [-3.64, -0.72, 26.77], [-1.78, -0.36, 24.17], [-3.64, -0.7, 21.62], [-1.75, -0.34, 19.1]], "largest_force_eV_per_A": 0.04}, "run_times": ["structure search with the learned potential PET-MAD and D3 (62 atoms): 68 s on 16 vCPUs (AMD EPYC).", "r²SCAN+rVV10 relaxation of a slab in our DFT code, 2 runs (42 to 62 atoms): 135 to 1,046 s each on 16 vCPUs (AMD EPYC, Intel Xeon).", "r²SCAN+rVV10 single point of a slab in our DFT code, 2 runs (42 to 62 atoms): 80 to 2,506 s each on 16 vCPUs (AMD EPYC, Intel Xeon).", "r²SCAN+rVV10 relaxation of a slab in our DFT code (20 atoms): 76 s on 16 vCPUs (Intel Xeon).", "r²SCAN+rVV10 single point of a slab in our DFT code (20 atoms): 167 s on 16 vCPUs (Intel Xeon)."]}